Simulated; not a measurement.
{"property": "how strain changes a hop's barrier", "host": "zinc-blende ZnS", "formula": "ZnS", "defect": "an interstitial Si", "symbol": "Si_i", "method": "Plane-wave PAW DFT, in a supercell of 256 sites with one k-point away from Γ, Gaussian smearing of 0.01 eV and no symmetry, at 0 K and without vibrations, dispersion or spin–orbit coupling. The starts are the lowest form and the highest saddle of the lowest path for long-range travel that a search with elastic bands had found in r²SCAN, without strain and with an older build. r²SCAN relaxed the atoms to 0.005 eV/Å without strain, and to 0.01 at each strain of the series. The saddle, to twice those forces, came from a minimum-mode search that tested its curvature and order once but not its ends, and was mostly followed by relaxations across that mode and our own Newton steps along it. HSE06 and PBEsol each moved the atoms again, without strain. Each method has its own lattice and elastic constants, and its cutoff's middle is 450 eV in r²SCAN, 390 eV in HSE06 and 390 eV in PBEsol. Each relaxed cell was searched for lower electronic states. A strained one starts from the unstrained structure and magnetic order, so another form may come lower under strain. Dipoles come from the stress less the perfect supercell's, averaged over the defect's own symmetry.", "known_error": "This kind missed its check against measurements. The main methods missed five measured migration volumes, all small, by 93% of their mean size on average. Only one was in a host with a gap, germanium, where r²SCAN has the right sign but over twice the size. No saddle's anisotropy was checked. A migration volume can depend on the supercell's size, mostly in oxides and Ge. In r²SCAN a larger supercell changed 13 of 77 migration volumes by over 10% and 0.5 Å³, with a median of 19% among those. Ten of them were among the 32 in oxides, and two among the five in Ge.", "definitions": "Strain and stress are positive in tension. The conventional cell's a lies along x and its b in the plane of x and y, and tensors are listed as xx, yy, zz, yz, xz and xy. The elastic dipole is minus the formation energy's slope in the strain, with the atoms' chemical potentials fixed. The relaxation volume is that energy's slope in the pressure, where 1 Å³ is 6.24 meV/GPa. It's the crystal's change of volume at a fixed number of sites. An atom's listed neighbours are only its nearest, and may leave out bonds that are over about a tenth longer. The barrier is the saddle's energy over the lowest form's, which needn't lie beside it, and leaves out the defect's formation. The migration dipole is the saddle's less the mean over the lowest form's orientations, and a positive migration volume means that pressure raises the barrier. Under biaxial strain the crystal is a film on the named plane with a free face, and under uniaxial stress a bar along the named direction with free sides, both by linear elasticity. Slopes are for the printed orientation under each equivalent plane or direction. The series takes at each sign the one that lowers the energy most, as if the defect could turn, and does so for the form and the saddle separately, so it gives the easiest copy of this hop, which needn't be enough for long-range travel. The barrier's slopes hold only while a strain splits the lowest form's orientations by less than kT.", "notes": ["Another form lay within 0.15 eV of the lowest, and could fall below it under strain.", "This charge needn't be the stable one at a given Fermi level.", "In PBEsol the program doubted the state or energy of the saddle (replaced_spins).", "In r²SCAN the search for lower electronic states lowered the saddle by 0.11 eV, and the values are for that lower state.", "At some strains the program doubted the state or energy of the saddle (lower_energy_magnetic_state)."], "host_crystal": {"space_group": "F-43m", "a_b_c_Å": {"r²SCAN": [5.39, 5.39, 5.39], "HSE06": [5.425, 5.425, 5.425], "PBEsol": [5.357, 5.357, 5.357]}, "volume_per_atom_Å3": {"r²SCAN": 19.58, "HSE06": 19.96, "PBEsol": 19.21}, "bulk_modulus_GPa": {"r²SCAN": 79, "HSE06": 75, "PBEsol": 79}, "elastic_constants_in_r²SCAN_GPa": {"C11": 107, "C12": 64, "C44": 50}, "band_gap_eV": {"r²SCAN": 2.71, "HSE06": 3.28, "PBEsol": 2.09}, "gap_under_pressure_meV_per_GPa": {"r²SCAN": 58.5, "HSE06": 63.2, "PBEsol": 54.6}}, "lowest_form": {"charge": 0, "net_spin_μB": 0, "structure_in_r²SCAN": {"point_group_within_0.04_Å": "m", "in_words": "One Si has 1 S at 2.06 Å and 2 Zn at 2.28 to 2.29 Å, and lies 0.73 Å from a site of S, which in the perfect crystal has 4 neighbours at a mean 2.33 Å. One S lies between the sites, with 1 Si at 2.06 Å and 2 Zn at 2.31 Å. The host's other largest moves are Zn by 0.46 Å, Zn by 0.46 Å and Zn by 0.36 Å.", "nearest_atoms_Å": ["S -0.19 -0.19 0.99", "Si 0.19 0.19 -0.99", "Zn 1.72 1.72 -1.70", "Zn -1.29 -1.29 -1.92", "Zn 1.74 -1.38 1.44", "Zn -1.38 1.74 1.44"]}, "Bader_charges_and_volumes_in_r²SCAN": "Si +0.72 e and 19.5 Å³; S -1.28 e and 24.8 Å³; the perfect host's S -0.97 e and 26.1 Å³; the perfect host's Zn +0.97 e and 13.1 Å³", "elastic_dipole_eV": {"r²SCAN": [13.1, 13.1, 15.7, 0.2, 0.2, 1.1], "HSE06": [12.6, 12.6, 15.2, 0.3, 0.3, 1.1], "PBEsol": [12.2, 12.2, 14.3, 0.4, 0.4, 1.2]}, "relaxation_volume_Å3": {"r²SCAN": 28.5, "HSE06": 28.9, "PBEsol": 26.3}}, "saddle": {"charge": 0, "net_spin_μB": 0, "structure_in_r²SCAN": {"point_group_within_0.04_Å": "m", "in_words": "One Si has 1 S at 2.08 Å, 1 Zn at 2.29 Å and 2 Zn at 2.53 Å, and lies 0.97 Å from a site of S, which in the perfect crystal has 4 neighbours at a mean 2.33 Å. One S lies between the sites, with 1 Si at 2.08 Å and 1 Zn at 2.26 Å. The host's other largest moves are Zn by 0.52 Å, Zn by 0.39 Å and S by 0.31 Å.", "nearest_atoms_Å": ["Si 0.73 0.00 -0.73", "S -0.73 0.00 0.73", "Zn -1.58 1.91 1.58", "Zn 1.64 1.89 -1.64", "Zn 1.50 -1.24 1.34", "Zn -1.34 -1.24 -1.50", "S -2.84 0.34 2.84"]}, "Bader_charges_and_volumes_in_r²SCAN": "Si +0.55 e and 19.3 Å³; S -1.20 e and 25.0 Å³", "elastic_dipole_eV": {"r²SCAN": [12.5, 13.8, 12.5, 0.3, -5.4, -0.3], "HSE06": [11.9, 13.4, 11.9, -0.2, -4.8, 0.2], "PBEsol": [11.6, 13.0, 11.6, -0.1, -4.7, 0.1]}, "relaxation_volume_Å3": {"r²SCAN": 26.3, "HSE06": 26.5, "PBEsol": 24.5}}, "hop": {"largest_moves_between_its_ends": "S by (-0.9, 0.0, -0.9) Å and Si by (0.7, 0.0, 0.7) Å", "barrier_eV": {"r²SCAN": 0.59, "HSE06": 0.64, "PBEsol": 0.56}, "migration_dipole_eV": {"r²SCAN": [-1.5, -0.2, -1.5, 0.3, -5.4, -0.3], "HSE06": [-1.6, -0.1, -1.6, -0.2, -4.8, 0.2], "PBEsol": [-1.3, 0.1, -1.3, -0.1, -4.7, 0.1]}, "migration_volume_Å3": {"r²SCAN": -2.1, "HSE06": -2.4, "PBEsol": -1.8}, "slopes_of_the_barrier": {"meV_per_%_of_biaxial_strain": {"(0 0 1), (1 0 0)": {"r²SCAN": -1, "HSE06": -1, "PBEsol": -3}, "(0 1 0)": {"r²SCAN": 28, "HSE06": 30, "PBEsol": 28}}, "meV_per_%_of_strain_under_uniaxial_stress": {"[1 1 0], [0 1 -1]": {"r²SCAN": 2, "HSE06": -2, "PBEsol": -3}, "[1 -1 0], [0 1 1]": {"r²SCAN": -4, "HSE06": 1, "PBEsol": -1}, "[1 0 -1]": {"r²SCAN": -38, "HSE06": -32, "PBEsol": -32}, "[1 0 1]": {"r²SCAN": 66, "HSE06": 62, "PBEsol": 60}}}, "classical_rates_with_an_assumed_prefactor_of_1e13_per_s": {"at_400_°C": {"log10_of_hops_per_s": {"r²SCAN": 8.6, "HSE06": 8.2, "PBEsol": 8.8}, "factor_at_1_GPa_of_pressure": {"r²SCAN": 1.3, "HSE06": 1.3, "PBEsol": 1.2}, "range_of_the_methods_in_decades": 0.6}}}, "agreement_of_the_methods": "Each of the defect's volumes and slopes has 3 methods. Of the 6 that aren't close to zero, they agree on every sign, and their range is a median 9% of the largest size.", "series_in_r²SCAN": {"hydrostatic_pressure": {"volume_change_%": [-1.5, 0.0, 1.5], "pressure_GPa": [1.22, 0.0, -1.14], "lowest_form": {"change_in_formation_energy_meV": [212, 0, -207], "mean_distance_from_Si_to_its_1_nearest_S_Å": [2.054, 2.057, 2.059]}, "saddle": {"change_in_formation_energy_meV": [196, 0, -192], "mean_distance_from_Si_to_its_1_nearest_S_Å": [2.076, 2.076, 2.076]}, "barrier_eV": [0.57, 0.586, 0.601]}, "biaxial_strain_on_(0 0 1)_unless_another_is_named": {"strain_%": [-2.0, -1.0, 0.0, 1.0, 2.0], "stress_GPa": [-2.03, -0.98, 0.0, 0.92, 1.78], "volume_change_per_unit_strain": 0.8, "lowest_form": {"plane": ["(0 0 1)", "(0 0 1)", null, "(0 1 0)", "(0 1 0)"], "change_in_formation_energy_meV": [137, 71, 0, -137, -286], "mean_distance_from_Si_to_its_1_nearest_S_Å": [2.052, 2.054, 2.057, 2.058, 2.06]}, "saddle": {"plane": ["(0 1 0)", "(0 1 0)", null, "(0 0 1)", "(0 0 1)"], "change_in_formation_energy_meV": [166, 84, 0, -114, -230], "mean_distance_from_Si_to_its_1_nearest_S_Å": [2.082, 2.078, 2.076, 2.077, 2.079]}, "barrier_eV": [0.615, 0.598, 0.586, 0.608, 0.641]}, "uniaxial_stress_along_[1 1 0]_unless_another_is_named": {"strain_%": [-1.0, 0.0, 1.0], "stress_GPa": [-0.99, 0.0, 0.96], "volume_change_per_unit_strain": 0.41, "lowest_form": {"direction": ["[1 -1 0]", null, "[0 1 1]"], "change_in_formation_energy_meV": [24, 0, -76], "mean_distance_from_Si_to_its_1_nearest_S_Å": [2.056, 2.057, 2.057]}, "saddle": {"direction": ["[1 0 1]", null, "[1 0 -1]"], "change_in_formation_energy_meV": [-10, 0, -95], "mean_distance_from_Si_to_its_1_nearest_S_Å": [2.076, 2.076, 2.074]}, "barrier_eV": [0.551, 0.586, 0.566]}}, "run_times": ["r²SCAN relaxation and search for lower states of the perfect supercell, in the DFT code (256 atoms): 191 s on 32 vCPUs (AMD EPYC).", "r²SCAN relaxation and search for lower states, in the DFT code (257 atoms): 449 s on 32 vCPUs (AMD EPYC 9755).", "r²SCAN relaxations and searches for lower states under strain of the perfect supercell, in the DFT code, 7 runs (256 atoms): 303 to 923 s each on 32 vCPUs (AMD EPYC, AMD EPYC 9755, Intel Xeon).", "r²SCAN relaxations and searches for lower states under strain, in the DFT code (257 atoms): 6,695 s on 32 vCPUs (Intel Xeon).", "r²SCAN saddle search and search for lower states, in the DFT code (257 atoms): 3,167 s on 32 vCPUs (AMD EPYC 9755).", "r²SCAN saddle searches and searches for lower states under strain, in the DFT code (257 atoms): 7,946 s on 32 vCPUs (AMD EPYC 9755).", "HSE06 relaxation and search for lower states of the perfect supercell, in the DFT code (256 atoms): 50 s on one H200.", "HSE06 relaxation and search for lower states, in the DFT code (257 atoms): 64 s on one H100.", "HSE06 saddle search and search for lower states, in the DFT code (257 atoms): 148 s on one H100.", "PBEsol relaxation and search for lower states of the perfect supercell, in the DFT code (256 atoms): 278 s on 16 vCPUs (Intel Xeon).", "PBEsol relaxation and search for lower states, in the DFT code (257 atoms): 266 s on 16 vCPUs (Intel Xeon 6975P-C).", "PBEsol saddle search and search for lower states, in the DFT code (257 atoms): 1,748 s on 16 vCPUs (Intel Xeon 6975P-C)."]}